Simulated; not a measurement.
{"formula": "Ti2TaW6", "space_group": "C2/m", "property": "relaxed structure and formation energy", "method": {"name": "r²SCAN", "program": "our DFT code", "known_error": "On alloys and other crystals with few anions or none in our tests, it missed measured formation enthalpies by 0.05 eV per atom and volumes by 1.5% on average. Its competing phases and elements may have used any of our builds. Put on one zero, their energies agreed within 0.13 meV per atom in nine of ten, but about one magnetic run in fifty ended in another state."}, "notes": ["A learned potential took the relaxation's first steps, and DFT finished it. No distortion of lower symmetry was looked for, except any that an order of spins or orbitals brings, so the crystal may be unstable against one.", "The values with spin–orbit coupling rest on a further run, with no atom moved. All the others leave it out. In our tests on six compounds, our DFT code and VASP differed by 0.01 eV per atom on average in the coupling's effect on the formation energy.", "The hull is built from a list of measured and predicted phases of these elements, in the same method. Most of those were relaxed by a learned potential and then loosely by DFT, which in a few left the potential's cell as it was.", "In our tests the cohesive energies of 22 transition metals missed by 0.4 eV per atom on average, and a compound carries its elements' errors in proportion.", "The states at the Fermi level are averaged over about 0.1 eV.", "A label such as W1 counts that element's sites, in the structure's order.", "The formation energy is relative to ω-Ti (lower in r²SCAN than its usual form), bcc Ta and bcc W.", "Our list of phases has no other structure of this formula, so none was compared."], "structure": {"cell": {"a": 13.127, "b": 4.473, "c": 5.274, "beta": 110.83}, "sites": [["Ti", "4i", 0.1139, 0, 0.567], ["Ta", "2a", 0, 0, 0], ["W", "4i", 0.2253, 0, 0.124], ["W", "4i", 0.3345, 0, 0.6716], ["W", "4i", 0.4458, 0, 0.226]], "relaxed_in": "r²SCAN", "before_relaxation": {"source": "a calculated one from the Alexandria database", "space_group": "C2/m", "cell": {"a": 13.168, "b": 4.496, "c": 5.297, "beta": 110.95}, "sites": [["Ti", "4i", 0.1136, 0, 0.5658], ["Ta", "2a", 0, 0, 0], ["W", "4i", 0.225, 0, 0.1223], ["W", "4i", 0.3342, 0, 0.6704], ["W", "4i", 0.4455, 0, 0.2262]]}}, "values": {"formation_energy_eV_per_atom": -0.058, "energy_above_hull_meV_per_atom": 29, "cohesive_energy_eV_per_atom": 7.29, "band_gap_eV": 0.0, "states_at_fermi_level_per_eV_per_atom": 0.85, "unenhanced_sommerfeld_coefficient_mJ_per_K2_per_mol_of_atoms": 2.0, "density_g_per_cm3": 15.83, "volume_Å3_per_atom": 16.08, "magnetic_order": "none", "formation_energy_with_spin_orbit_eV_per_atom": -0.047, "band_gap_with_spin_orbit_eV": 0.0, "states_at_fermi_level_with_spin_orbit_per_eV_per_atom": 0.86, "dimensions_of_bonding": 3, "is_polar": false, "nearest_neighbours_Å": {"Ti–W": 2.72, "W–W": 2.72, "Ta–W": 2.74}, "neighbours": {"Ti": "11 W at 2.72 to 3.21 Å, 1 Ti at 2.82 Å and 2 Ta at 2.83 and 3.14 Å", "Ta": "10 W (4 at 2.74, 2 at 2.79 and 4 at 3.17 Å) and 4 Ti (2 at 2.83 and 2 at 3.14 Å)", "W1": "9 W (6 at 2.72 to 2.78 and 3 at 3.19 to 3.24 Å), 4 Ti (1 at 2.78, 2 at 3.11 and 1 at 3.17 Å) and 1 Ta at 2.79 Å", "W2": "9 W (5 at 2.72 to 2.77 and 4 at 3.18 to 3.22 Å), 3 Ti (1 at 2.75 and 2 at 2.77 Å) and 2 Ta at 3.17 Å", "W3": "4 Ti (2 at 2.72 and 2 at 3.21 Å), 8 W (4 at 2.73 to 2.77 and 4 at 3.18 to 3.24 Å) and 2 Ta at 2.74 Å"}, "lowest_mixture_of_other_formulas": [{"formula": "TiW4", "space_group": "R-3m", "share_of_atoms": 0.556, "formation_energy_eV_per_atom": -0.085, "structure_is_from": "our own calculations"}, {"formula": "TaW2", "space_group": "I4/mmm", "share_of_atoms": 0.333, "formation_energy_eV_per_atom": -0.119, "structure_is_from": "OQMD"}, {"formula": "Ti", "share_of_atoms": 0.111}], "energy_above_that_mixture_meV_per_atom": 29}, "notes_on_the_results": {"notes": ["The relaxed crystal is itself among the listed phases, one from Alexandria.", "No lower state came from starting with parallel or opposed spins."]}, "run_times": {"relaxation_and_ground_state": ["The learned potential PET-MAD, first guess at the structure, which DFT may not use (9 atoms): 15 s on 4 vCPUs (AMD EPYC).", "Our DFT code, r²SCAN single point, 5 runs (9 atoms): from 11 s (256 k-points, light settings) to 14 s (60 k-points, spin-polarised) on 4 vCPUs (AMD EPYC), summing to 64 s.", "Our DFT code, r²SCAN single point, 17 runs: from 8 s (9 atoms, 243 k-points, spin-polarised, light settings) to 29 s (18 atoms, 128 k-points, spin-polarised, light settings) on 16 vCPUs (AMD EPYC), summing to 3.6 min.", "Our DFT code, r²SCAN relaxation, 2 runs (9 atoms): 17 s (288 k-points, 7 steps) and 17 s (588 k-points, 4 steps) on 16 vCPUs (AMD EPYC).", "Our DFT code, r²SCAN single point with band energies (9 atoms, 320 k-points, bands at 465 k-points): 15 s on 16 vCPUs (AMD EPYC).", "Our DFT code, r²SCAN single point with density of states (9 atoms, 144 k-points, 1,152-point k-mesh for the density of states): 11 s on 16 vCPUs (AMD EPYC).", "Our DFT code, r²SCAN+SOC single point with density of states (9 atoms, 144 k-points, 1,152-point k-mesh for the density of states): 37 s on 16 vCPUs (AMD EPYC).", "Together these used 89 vCPU-minutes."]}}